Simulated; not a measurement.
{"formula": "AgVICl6", "space_group": "P1", "property": "relaxed structure and formation energy", "method": {"name": "r²SCAN+rVV10", "program": "dft"}, "notes": ["The values with spin–orbit coupling rest on a further run, with no atom moved and the spins started along c. All the others leave it out.", "The hull is built from a list of measured and predicted phases of these elements, in the same method. Most of those were relaxed by a learned potential and then loosely by DFT, which in a few left the potential's cell as it was.", "In our tests the cohesive energies of 22 transition metals missed by 0.4 eV per atom on average, and a compound carries its elements' errors in proportion.", "A label such as Cl1 counts that element's sites, in the structure's order.", "Our list of phases has no other structure of this formula, so none was compared.", "Without a U, the gap in r²SCAN+rVV10 of a compound with moments on an open d shell can be several times too narrow.", "r²SCAN+rVV10 can choose the wrong magnetic order, or give one to a crystal that really has none."], "caution": "Some of these results are doubtful; see the notes after them.", "structure": {"cell": {"a": 7.361, "b": 6.071, "c": 6.383, "alpha": 60.57, "beta": 77.38, "gamma": 82.44}, "sites": [["Ag", "1a", 0, 0, 0], ["V", "1a", 0.7173, -0.0547, 0.6195], ["I", "1a", 0.2787, 0.3435, 0.8815], ["Cl", "1a", 0.1433, 0.5488, 0.1388], ["Cl", "1a", 0.0198, -0.1225, 0.5101], ["Cl", "1a", 0.4103, 0.1185, 0.6072], ["Cl", "1a", 0.6611, 0.6153, 0.964], ["Cl", "1a", 0.6653, -0.0837, 0.3002], ["Cl", "1a", 0.789, 0.2659, 0.6586]], "relaxed_in": "r²SCAN+rVV10", "before_relaxation": {"source": "a calculated one from the Alexandria database", "space_group": "P1", "cell": {"a": 6.565, "b": 7.534, "c": 7.654, "alpha": 64.5, "beta": 70.76, "gamma": 69.28}, "sites": [["Ag", "1a", 0, 0, 0], ["V", "1a", 0.8153, 0.161, 0.4421], ["I", "1a", 0.3262, 0.5261, 0.7832], ["Cl", "1a", 0.114, 0.627, 0.0829], ["Cl", "1a", 0.1621, 0.0199, 0.3089], ["Cl", "1a", 0.5113, 0.44, 0.4599], ["Cl", "1a", 0.676, 0.9101, 0.6336], ["Cl", "1a", 0.7305, 0.2684, 0.139], ["Cl", "1a", 0.9596, 0.2315, 0.629]]}}, "values": {"formation_energy_eV_per_atom": -0.982, "energy_above_hull_meV_per_atom": 39, "cohesive_energy_eV_per_atom": 2.92, "band_gap_eV": 0.66, "gap_is_direct": false, "least_direct_gap_eV": 0.73, "density_g_per_cm3": 3.41, "volume_Å3_per_atom": 26.93, "magnetic_order": "ferromagnetic", "kind_of_order_is_decided_in_this_method": false, "net_moment_μB_per_formula_unit": 1.0, "formation_energy_with_spin_orbit_eV_per_atom": -0.983, "band_gap_with_spin_orbit_eV": 0.63, "dimensions_of_bonding": 3, "is_polar": true, "nearest_neighbours_Å": {"V–Cl": 2.12, "I–Cl": 2.49, "Ag–Cl": 2.58}, "neighbours": {"Ag": "4 Cl at 2.58 to 3.00 Å and 1 I at 2.83 Å [distorted AgCl₄I square pyramid; 1 more Cl at 3.38 Å]", "V": "5 Cl at 2.12 to 2.36 Å", "I": "2 Cl at 2.49 and 2.67 Å and 1 Ag at 2.83 Å", "Cl1": "1 I at 2.49 Å and 1 Ag at 2.58 Å (I–Cl–Ag 128°)", "Cl2 and Cl5": "1 V at 2.23 to 2.25 Å and 1 Ag at 2.70 to 3.00 Å (V–Cl–Ag 96 to 104°)", "Cl3": "1 V at 2.36 Å and 1 I at 2.67 Å (V–Cl–I 118°)", "Cl4": "1 V at 2.12 Å", "Cl6": "1 V at 2.22 Å and 1 Ag at 2.67 Å (V–Cl–Ag 97°)"}, "shortest_distances_of_other_pairs_Å": {"Ag–V": 3.68}, "lowest_mixture_of_other_formulas": [{"formula": "VCl4", "space_group": "P2/m", "share_of_atoms": 0.556, "formation_energy_eV_per_atom": -1.46, "structure_is_by_analogy": true}, {"formula": "Ag3Cl4", "space_group": "P-1", "share_of_atoms": 0.259, "formation_energy_eV_per_atom": -0.66, "structure_is_by_analogy": true}, {"formula": "ICl", "space_group": "P2_1/c", "share_of_atoms": 0.111, "formation_energy_eV_per_atom": -0.251, "structure_is_from": "the Materials Project"}, {"formula": "I3Cl", "space_group": "Pmmn", "share_of_atoms": 0.074, "formation_energy_eV_per_atom": -0.137, "structure_is_by_analogy": true}], "energy_above_that_mixture_meV_per_atom": 39}, "notes_on_the_results": {"notes": ["DFT reaches this structure both by itself and after a learned potential has taken the relaxation's first steps. No distortion of lower symmetry was looked for, except any that an order of spins or orbitals brings, so the crystal may be unstable against one.", "Another state ties with parallel spins, which are shown by convention.", "The lowest orders that were compared lie within 1 meV per magnetic atom of each other, so in this method the crystal would order only below about 10 K, if at all, unless other pairs of spins couple more strongly.", "The crystal's relaxation moved far from the starting structure.", "Through its 4 Cl, Ag shares an edge with 1 V, and a corner with 1 V. Through its 5 Cl, V shares an edge with 1 Ag, and a corner with 1 Ag. That count leaves out I.", "The crystal's strongest bonds, judged by their lengths, formed layers before its relaxation, and now form a three-dimensional network. A bond that joins them, Ag–I, has shortened from 4.59 to 2.83 Å.", "The formation energy is relative to fcc Ag, bcc V, solid I₂ and Cl₂ molecules.", "The magnetic order is undecided, since the lowest states are too close to rank with confidence.", "The gap depends on the order: in r²SCAN+rVV10 and on the same k-points, another state, with opposed spins and no net moment, has a gap that is 0.07 eV wider.", "The band gap is indirect, from the zone-boundary point k = (0, 0.5, 0.5) to the zone-boundary point k = (0.5, 0.5, 0). Both edges of the gap belong to the majority spin. The least direct gap within one spin lies at the zone-boundary point k = (0.5, 0, 0.5). Here k is in the reciprocal axes of the conventional cell."], "on_the_method": {"known_error": "On compounds with a large volume per atom in our tests, it missed measured formation enthalpies by 0.06 eV per atom and volumes by 1.7% on average. Its competing phases and elements may have used any of our builds. Put on one zero, their energies agreed within 0.13 meV per atom in nine of ten, but about one magnetic run in fifty ended in another state."}}, "run_times": {"relaxation_and_ground_state": ["The learned potential PET-OMat, first guess at the structure, which DFT may not use (9 atoms): 17 s on 4 vCPUs (AMD EPYC).", "r²SCAN+rVV10 single point, 23 runs: from 8 s (9 atoms, 96 k-points, spin-polarised, light settings) to 44 s (18 atoms, 48 k-points, spin-polarised, light settings) on 16 vCPUs, summing to 9.5 min.", "r²SCAN+rVV10 relaxation, 4 runs (9 atoms, spin-polarised): from 10 s (48 k-points, 2 steps) to 2.5 min (72 k-points, 21 steps) on 16 vCPUs (Intel Xeon), summing to 3.9 min.", "r²SCAN+rVV10 single point with band energies, 4 runs (9 atoms, spin-polarised): from 14 s (48 k-points, bands at 16 k-points) to 62 s (180 k-points, bands at 305 k-points) on 16 vCPUs (Intel Xeon), summing to 2.7 min.", "r²SCAN+rVV10+SOC single point with band energies (9 atoms, 48 k-points, bands at 16 k-points): 18 s on 16 vCPUs (AMD EPYC).", "Together these used 4.4 vCPU-hours."]}}